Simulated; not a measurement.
{"material": "amorphous SiO₂/largely crystalline HfO₂ with an oxide layer of B", "family": "dipole layers between amorphous silica and largely crystalline hafnia", "design": {"dopant": "B", "codopant": null, "share": 50}, "added_cations_1e14_per_cm2": {"B": 7.26}, "method": "Learned potentials made this structure. NEP89 quenched the two films, and PET-MAD relaxed them, and then, with every mass set to 25 u, melted the middle of the stack at 5000 K, held it at 3200 K for 4.5 ps, cooled it to 1400 K in 9 ps and then to 100 K, and relaxed it. r²SCAN at 500 eV (PAW, Γ point, dipole correction) then relaxed it for up to 12 steps, towards 0.12 eV/Å. Atoms tagged 0 stayed where the potentials put them, and those tagged 2 moved as one body. A threshold shift is the vacuum step of a blank, which is the same stack with a layer of HfO₂, less this stack's.", "check_against_measurements": "This method missed its check: for six elements, differences between mean shifts were 0.32 V off, where 0.25 was allowed and predicting no change gives 0.44. That supports a large change's direction, and not its size. The other quantities are unchecked. No measured shift was compared for B.", "limits": "There is no silicon channel, gate metal or fixed charge, and the layer was put at the interface by hand. The potentials have no explicit long-range electrostatics. PET-MAD's energies favour large dipoles more than r²SCAN's do, so it probably exaggerates differences between layers. The slab's free faces can set its gap.", "note": "This is one small glass. Its step scatters by about 0.8 V from glass to glass, so only the mean of many is a prediction. A state's shares are as the DFT code divides it among the atoms, and another division would give other shares.", "caution": "Some of these results are doubtful; see the notes after them.", "zero_of_the_shifts": "The blank only adds HfO₂ to HfO₂, which should shift nothing, yet its vacuum step lies 0.26 ± 0.05 V from that of the stack with no layer, for an unknown cause. So the zero of these shifts is unsure by about that much, and those from the blank were mostly more negative than the measured ones. This layer's mean shift is negative from the blank and positive from the stack with no layer, so the calculation doesn't show which way it moves a threshold.", "threshold_shift_of_all_cells_V": {"mean": -0.07, "standard_error": 0.08, "cells": 127, "mean_from_the_stack_with_no_layer": 0.189}, "r2SCAN": {"vacuum_step_hafnia_less_silica_eV": -1.986, "slab_gap_eV": 4.208, "highest_filled_state_shares": {"Si": 0.01, "O": 0.95, "Hf": 0.02, "B": 0.02}, "lowest_empty_state_shares": {"Si": 0.0, "O": 0.39, "Hf": 0.61, "B": 0.0}, "threshold_shift_V": 0.36, "largest_force_left_eV_per_angstrom": 0.081, "dopants": {"B": {"effective_coordination_number": 2.98, "oxygen_bond_angstrom": 1.368, "share_of_its_oxygens_on_Si": 0.55, "share_of_its_oxygens_on_Hf": 0.36}}, "Si_O_Si_bridges": 40, "oxygens_on_one_Si": 16, "O_O_bonds": 0}, "structure_from_the_learned_potentials": {"cell_angstrom": [10.5, 10.5, 29.0], "elements": "Si Si O O Si O O Si O Si Si Si O O O O Si Si O O O O Si O O O O O Si O Si O O O O O Si O Si O Si O O O O O O O O O Si O Si Si Si Si O Si O O O O O Si Si O O O O O O Si O O O O O O Hf O O O O O Hf O O Hf O Hf O O Hf O O O Hf Hf O Hf Hf O O Hf O O O O Hf Hf O Hf Hf Hf O O O O Hf O O O O O O O Hf O Hf Hf O O Hf O O O O Hf Hf Hf O Hf O O O O B O O O O O B B O B B B O O O B B O", "tags": "10011110111001011101001010100101101010011100011111101000111000010011101011221221211222222111112112122221121222212121111222111111212221212121112211111111111111111111", "positions_angstrom": [[4.814, 3.941, 13.804], [10.06, 7.42, 6.437], [2.42, 7.739, 7.576], [3.428, 8.001, 9.866], [9.92, 10.465, 12.284], [0.517, 3.249, 9.645], [6.489, 4.696, 10.753], [6.4, 3.985, 6.984], [5.546, 9.471, 10.296], [3.086, 0.283, 11.912], [9.723, 1.488, 17.234], [7.18, 6.887, 6.131], [9.618, 8.591, 7.489], [4.242, 1.34, 11.52], [2.889, 2.609, 8.5], [0.624, 9.22, 9.519], [9.983, 2.639, 10.759], [7.761, 4.46, 9.781], [6.654, 5.325, 6.041], [10.486, 3.206, 12.172], [2.307, 5.9, 5.78], [6.117, 7.909, 5.4], [5.065, 5.334, 11.16], [0.992, 3.598, 6.974], [4.097, 4.56, 10.102], [8.722, 7.001, 5.571], [9.834, 5.689, 12.566], [6.251, 1.048, 8.548], [8.091, 9.01, 7.854], [4.55, 5.044, 12.668], [3.432, 8.661, 8.426], [3.686, 9.254, 12.068], [0.174, 2.463, 18.146], [0.709, 1.144, 8.421], [8.522, 3.139, 10.301], [4.889, 4.062, 7.553], [9.321, 6.569, 11.319], [2.571, 5.163, 8.254], [4.986, 8.916, 6.025], [5.32, 8.131, 16.48], [1.498, 0.04, 9.291], [6.978, 8.391, 13.778], [0.806, 8.001, 5.533], [0.138, 6.085, 7.198], [6.625, 2.439, 6.402], [5.732, 2.839, 13.044], [6.784, 1.125, 11.08], [8.274, 7.633, 11.925], [0.1, 0.589, 13.61], [8.694, 5.739, 10.079], [4.534, 8.404, 10.966], [2.778, 10.134, 8.419], [10.418, 4.375, 13.268], [1.266, 2.675, 8.309], [3.678, 4.028, 8.62], [6.469, 0.862, 6.923], [5.205, 6.967, 11.249], [5.684, 1.432, 12.252], [7.51, 2.945, 15.47], [7.447, 4.266, 8.183], [7.717, 10.283, 6.867], [4.834, 8.659, 7.632], [3.55, 8.438, 5.339], [6.628, 0.091, 9.833], [1.484, 5.181, 7.028], [7.299, 7.582, 7.617], [2.011, 0.537, 10.738], [7.884, 9.644, 9.347], [0.326, 9.185, 11.873], [5.354, 0.035, 5.998], [5.74, 0.325, 13.381], [2.321, 7.546, 5.961], [1.564, 0.871, 15.458], [2.692, 0.747, 20.113], [3.743, 4.307, 23.61], [6.188, 7.802, 23.658], [2.624, 4.118, 19.964], [6.508, 6.05, 21.846], [7.625, 0.802, 22.126], [7.887, 7.756, 19.968], [3.787, 6.046, 21.65], [7.389, 10.475, 15.973], [2.637, 7.77, 19.913], [9.042, 9.549, 21.649], [7.626, 4.301, 22.132], [8.996, 7.802, 23.607], [3.742, 0.802, 23.601], [2.377, 7.799, 22.127], [6.183, 0.797, 23.651], [1.424, 4.223, 18.112], [8.221, 0.883, 20.065], [8.272, 2.108, 17.846], [8.936, 9.554, 19.433], [10.409, 4.429, 19.614], [8.99, 0.804, 23.602], [2.76, 9.698, 17.946], [3.79, 2.376, 19.559], [10.29, 6.049, 23.235], [5.068, 1.022, 16.303], [2.377, 4.301, 22.132], [5.042, 9.548, 23.229], [6.507, 2.552, 21.843], [1.262, 9.55, 21.848], [4.12, 6.011, 19.589], [6.167, 3.567, 17.242], [6.187, 4.297, 23.661], [3.416, 3.521, 14.527], [9.036, 2.555, 21.649], [5.039, 6.048, 23.237], [2.373, 0.802, 22.13], [3.786, 2.558, 21.651], [9.355, 6.223, 19.319], [7.628, 7.799, 22.131], [6.65, 0.887, 17.527], [1.258, 6.049, 21.84], [1.721, 4.112, 16.137], [10.404, 8.095, 19.192], [9.339, 3.954, 14.403], [9.078, 2.88, 19.622], [8.994, 4.307, 23.607], [3.79, 9.547, 21.645], [1.256, 2.55, 21.84], [9.847, 10.492, 17.805], [5.088, 7.874, 19.427], [2.826, 5.836, 18.184], [2.91, 2.37, 17.799], [5.964, 9.7, 14.904], [5.618, 5.771, 18.103], [10.289, 9.549, 23.236], [1.693, 7.56, 18.06], [0.938, 7.798, 23.657], [0.933, 0.802, 23.659], [5.039, 2.55, 23.236], [8.177, 6.462, 17.759], [0.937, 4.298, 23.658], [0.397, 6.039, 17.817], [3.746, 7.8, 23.6], [3.91, 9.617, 19.581], [10.288, 2.55, 23.234], [6.627, 7.61, 18.065], [7.873, 4.371, 19.959], [3.127, 0.688, 16.605], [6.513, 9.548, 21.838], [9.036, 6.052, 21.649], [5.086, 0.749, 19.044], [9.67, 2.006, 15.709], [6.489, 3.734, 15.876], [2.469, 0.683, 13.334], [0.103, 7.235, 10.593], [7.195, 9.561, 18.328], [5.143, 3.969, 19.358], [1.408, 4.576, 13.838], [7.907, 8.611, 12.826], [5.726, 4.418, 18.202], [5.725, 4.486, 15.063], [1.354, 0.703, 14.124], [0.371, 8.549, 10.662], [3.949, 8.346, 16.093], [8.47, 9.88, 12.701], [9.828, 1.037, 11.051], [2.857, 7.64, 16.413], [2.171, 4.077, 14.874], [8.854, 2.969, 15.18], [3.861, 9.492, 15.33]]}, "structure_after_r2SCAN": {"cell_angstrom": [10.5, 10.5, 29.0], "elements": "Si Si O O Si O O Si O Si Si Si O O O O Si Si O O O O Si O O O O O Si O Si O O O O O Si O Si O Si O O O O O O O O O Si O Si Si Si Si O Si O O O O O Si Si O O O O O O Si O O O O O O Hf O O O O O Hf O O Hf O Hf O O Hf O O O Hf Hf O Hf Hf O O Hf O O O O Hf Hf O Hf Hf Hf O O O O Hf O O O O O O O Hf O Hf Hf O O Hf O O O O Hf Hf Hf O Hf O O O O B O O O O O B B O B B B O O O B B O", "tags": "10011110111001011101001010100101101010011100011111101000111000010011101011221221211222222111112112122221121222212121111222111111212221212121112211111111111111111111", "positions_angstrom": [[5.009, 3.862, 13.772], [10.06, 7.42, 6.437], [2.42, 7.739, 7.576], [3.434, 7.989, 9.86], [10.046, 10.373, 12.309], [0.548, 3.214, 9.681], [6.57, 4.682, 10.725], [6.4, 3.985, 6.984], [5.562, 9.446, 10.245], [3.164, 0.25, 11.9], [10.082, 1.329, 17.173], [7.18, 6.887, 6.131], [9.618, 8.591, 7.489], [4.336, 1.294, 11.533], [2.889, 2.609, 8.5], [0.638, 9.217, 9.522], [10.0, 2.57, 10.767], [7.833, 4.385, 9.766], [6.654, 5.325, 6.041], [10.431, 3.158, 12.194], [2.307, 5.9, 5.78], [6.117, 7.909, 5.4], [5.145, 5.304, 11.14], [0.992, 3.598, 6.974], [4.142, 4.543, 10.103], [8.722, 7.001, 5.571], [10.021, 5.674, 12.611], [6.251, 1.048, 8.548], [8.091, 9.01, 7.854], [4.738, 5.009, 12.684], [3.432, 8.661, 8.426], [3.755, 9.22, 12.055], [0.55, 2.273, 18.095], [0.709, 1.144, 8.421], [8.539, 3.009, 10.236], [4.889, 4.062, 7.553], [9.491, 6.468, 11.303], [2.571, 5.163, 8.254], [4.986, 8.916, 6.025], [5.634, 8.011, 16.476], [1.507, 0.042, 9.298], [7.091, 8.235, 13.685], [0.806, 8.001, 5.533], [0.138, 6.085, 7.198], [6.625, 2.439, 6.402], [5.906, 2.774, 12.985], [6.875, 1.042, 11.076], [8.417, 7.544, 11.834], [0.238, 0.444, 13.658], [8.868, 5.574, 10.11], [4.57, 8.371, 10.932], [2.778, 10.134, 8.419], [10.519, 4.312, 13.298], [1.266, 2.675, 8.309], [3.678, 4.028, 8.62], [6.469, 0.862, 6.923], [5.246, 6.938, 11.206], [5.789, 1.351, 12.243], [7.708, 2.673, 15.428], [7.447, 4.266, 8.183], [7.717, 10.283, 6.867], [4.834, 8.659, 7.632], [3.55, 8.438, 5.339], [6.653, 0.065, 9.807], [1.484, 5.181, 7.028], [7.299, 7.582, 7.617], [2.074, 0.52, 10.74], [7.915, 9.632, 9.344], [0.457, 9.103, 11.875], [5.354, 0.035, 5.998], [5.868, 0.256, 13.384], [2.321, 7.546, 5.961], [1.761, 0.652, 15.508], [3.152, 0.568, 20.106], [4.247, 4.121, 23.606], [6.692, 7.616, 23.654], [3.068, 3.929, 19.969], [7.012, 5.864, 21.842], [8.129, 0.616, 22.121], [8.324, 7.586, 19.953], [4.291, 5.86, 21.645], [7.682, 10.259, 15.898], [3.087, 7.594, 19.909], [9.546, 9.363, 21.645], [8.129, 4.115, 22.128], [9.5, 7.616, 23.602], [4.246, 0.616, 23.597], [2.88, 7.613, 22.123], [6.687, 0.611, 23.646], [1.825, 4.035, 18.106], [8.705, 0.694, 20.072], [8.633, 1.918, 17.836], [9.35, 9.386, 19.384], [10.838, 4.23, 19.595], [9.493, 0.618, 23.598], [3.154, 9.53, 17.945], [4.219, 2.207, 19.54], [10.794, 5.863, 23.23], [5.353, 0.833, 16.275], [2.88, 4.115, 22.128], [5.545, 9.361, 23.225], [7.011, 2.366, 21.839], [1.766, 9.364, 21.843], [4.541, 5.841, 19.573], [6.459, 3.373, 17.209], [6.691, 4.111, 23.657], [3.61, 3.419, 14.457], [9.539, 2.369, 21.645], [5.542, 5.862, 23.233], [2.877, 0.616, 22.126], [4.29, 2.372, 21.647], [9.758, 6.039, 19.289], [8.132, 7.613, 22.127], [7.003, 0.725, 17.429], [1.761, 5.863, 21.836], [1.98, 3.948, 16.122], [10.822, 7.927, 19.181], [9.459, 3.919, 14.47], [9.504, 2.68, 19.602], [9.498, 4.121, 23.603], [4.293, 9.361, 21.641], [1.76, 2.364, 21.836], [10.198, 10.32, 17.725], [5.524, 7.704, 19.404], [3.229, 5.647, 18.188], [3.284, 2.202, 17.804], [6.19, 9.574, 14.848], [6.029, 5.602, 18.071], [10.792, 9.363, 23.232], [2.083, 7.377, 18.074], [1.442, 7.611, 23.653], [1.436, 0.616, 23.655], [5.542, 2.364, 23.232], [8.573, 6.31, 17.741], [1.44, 4.112, 23.653], [0.792, 5.86, 17.83], [4.249, 7.614, 23.596], [4.343, 9.446, 19.56], [10.791, 2.364, 23.23], [7.022, 7.468, 18.016], [8.321, 4.184, 19.949], [3.408, 0.508, 16.581], [7.016, 9.362, 21.834], [9.539, 5.866, 21.645], [5.509, 0.579, 19.009], [9.945, 1.928, 15.677], [6.714, 3.516, 15.829], [2.587, 0.638, 13.346], [0.248, 7.163, 10.562], [7.598, 9.408, 18.297], [5.574, 3.812, 19.367], [1.534, 4.396, 13.833], [8.045, 8.488, 12.759], [6.11, 4.25, 18.186], [5.954, 4.304, 15.051], [1.498, 0.566, 14.163], [0.469, 8.49, 10.649], [4.261, 8.182, 16.09], [8.601, 9.762, 12.708], [9.915, 0.966, 11.099], [3.197, 7.441, 16.412], [2.361, 3.937, 14.836], [9.059, 2.838, 15.174], [4.111, 9.32, 15.318]]}, "notes_on_the_results": {"known_limit": "The melt's height was fixed by an assumed volume for each oxide, mostly near its crystal's, so the added thickness largely repeats that input, and says little about which volumes suit a glass. Also, the blank's own HfO₂ opens about two Si–O–Si bridges a cell, and leaves about four more oxygens on one Si, so a gain in bridges against the blank needn't mean that a layer makes any. "}, "run_times": ["melt and quench of 2 cells with the learned potential PET-MAD, 64 runs (164 atoms): 2,351 to 4,803 s each on 4 vCPUs (AMD EPYC, Intel Xeon).", "r²SCAN relaxation, 128 runs (164 atoms): 96 to 655 s each on 16 vCPUs (AMD EPYC, Intel Xeon).", "HSE06 single point, 4 runs (164 atoms): 414 to 902 s each on 16 vCPUs (AMD EPYC, Intel Xeon)."]}